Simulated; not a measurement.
{"formula": "In4Sn2Bi", "space_group": "R-3m", "property": "optical response and colour of a metal", "method": {"name": "r²SCAN", "program": "dft", "known_error": "In our tests on 21 metals, its reflectance near 633 nm missed the measured one by 4 percentage points in the median, but by 19 to 28 in copper, TiN and AuAl₂, and in an earlier test by 38 in VN."}, "notes": ["The spectrum is that of independent particles, without local fields or spin–orbit coupling. The free electrons' damping isn't calculated, but taken as 0.1 eV. The transitions between bands are smeared by 0.1 eV, and their lifetimes, which would smooth peaks and dips, are left out.", "A reflectance is a flat surface's at normal incidence, and the colour is that of its mirror reflection in daylight. They and ε are means over polarisations. The film is free-standing and has that mean ε, and the sunlight is AM1.5G. The sphere is far smaller than the wavelength, and a value for a range is a mean over photon energy.", "The lowest plasmon is taken as the first energy at which ε₁ rises through zero with an ε₂ under 2, or under 5 if that zero is sharp. The strongest peak of energy loss can lie far higher. Over 8 eV ε₁ often grazes zero, so the plasmon can be many eV wide, and another zero could have counted. Its energy hasn't been tested against measurement.", "The remaining notes are on the crystal's structure and ground state.", "r²SCAN puts grey tin, the reference for Sn, about 0.1 eV per atom too far below white tin, the metal (against the real difference in Mehl et al., arXiv:2010.07168). So a metal's formation energy can be about 0.1 eV too high for each Sn atom, as our fit to measured intermetallics also finds, with a wide scatter. That changes its energy above the hull only where elemental Sn is a competing phase."], "values": {"unscreened_plasma_energy_of_free_electrons_eV": 8.01, "least_unscreened_plasma_energy_over_polarisations_eV": 7.38, "polarisation_of_plasmon_and_onset": "across c", "lowest_plasmon_eV": 11.79, "interband_onset_eV": null, "reflectance_percent": {"450 nm": 85, "550 nm": 85, "633 nm": 85, "650 nm": 86}, "permittivity_at_633_nm": {"ε1": -36, "ε2": 21}, "interband_ε2": {"0.5 eV": 204, "0.75 eV": 111, "1 eV": 66, "1.25 eV": 50, "1.5 eV": 37, "2 eV": 20, "3 eV": 7.5, "5 eV": 1.5}, "plasmonic_quality_−ε1/ε2_at_633_nm": 1.7, "colour_CIELAB": {"L*": 94, "a*": 1, "b*": 0, "C*": 1}, "sunlight_absorbed_by_an_opaque_piece_percent": 13, "daylight_through_a_10_nm_film_percent": 13, "width_of_hyperbolic_range_eV": 0.0, "absorption_of_a_small_sphere_in_water_um2_per_um3": {"400 to 700 nm": 5.1, "700 to 1350 nm": 1.2}, "mean_interband_ε2_from_800_to_2500_nm": 86}, "structure": {"cell": {"a": 3.392, "c": 58.271}, "sites": [["In", "6c", 0, 0, 0.1439], ["In", "6c", 0, 0, 0.2832], ["Sn", "6c", 0, 0, 0.4308], ["Bi", "3a", 0, 0, 0]], "relaxed_in": "r²SCAN", "starting_structure": "a calculated one from the Alexandria database"}, "ground_state": {"method": "r²SCAN", "program": "dft", "energy_above_hull_meV_per_atom": 132, "magnetic_order": "none"}, "notes_on_the_results": {"notes": ["The free electrons' plasma energy is 8.01 eV (8.3 across c and 7.4 along c). The plasmon is given for light polarised across c, where the crystal conducts best. With the transitions between bands, the lowest plasmon lies at 11.79 eV, where that polarisation's ε₁ rises through zero and ε₂, with the free electrons' part, is 0.23.", "For light polarised across c, the ε₂ of the transitions between bands is already over 1 at 0.3 eV, the lowest energy that is looked at, so no onset is given. A clear window, in which it stays under 1 just above the plasmon, is looked for only where the plasmon lies under 5 eV.", "The absorption of a small sphere of it in water has no strong, clear peak between 0.5 and 5 eV, but rises to 65 μm² per μm³ by 5 eV. The sphere's plasmon needs ε₁ near −3.5 and a small ε₂."]}, "run_times": {"this_property": ["r²SCAN single point with independent-particle optics (7 atoms, 338 k-points, 169-point k-mesh for the optics, 106 bands, k·p interpolation between the k-points): 65 s on 4 vCPUs (AMD EPYC)."]}}